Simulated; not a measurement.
{"formula": "Zr2FeIr", "space_group": "P4/mmm", "property": "optical response and colour of a metal", "method": {"name": "r²SCAN", "program": "dft", "known_error": "In our tests on 21 metals, its reflectance near 633 nm missed the measured one by 4 percentage points in the median, but by 19 to 28 in copper, TiN and AuAl₂, and in an earlier test by 38 in VN."}, "notes": ["The spectrum is that of independent particles, without local fields or spin–orbit coupling. The free electrons' damping isn't calculated, but taken as 0.1 eV. The transitions between bands are smeared by 0.1 eV, and their lifetimes, which would smooth peaks and dips, are left out.", "A reflectance is a flat surface's at normal incidence, and the colour is that of its mirror reflection in daylight. They and ε are means over polarisations. The film is free-standing and has that mean ε, and the sunlight is AM1.5G. The sphere is far smaller than the wavelength, and a value for a range is a mean over photon energy.", "These are the figures of the magnetic order that is given, and can change much with that order. The plasma energy and colour can be far off if the moments are false.", "The lowest plasmon is taken as the first energy at which ε₁ rises through zero with an ε₂ under 2, or under 5 if that zero is sharp. The strongest peak of energy loss can lie far higher. Over 8 eV ε₁ often grazes zero, so the plasmon can be many eV wide, and another zero could have counted. Its energy hasn't been tested against measurement.", "The remaining notes are on the crystal's structure and ground state.", "r²SCAN puts the magnetic metals Cr, Fe and Co too low in energy beside many of their compounds, so one that has been made can seem unstable, most of all where that element is among its competing phases.", "r²SCAN can give a metal moments that are too large, or that the real one lacks, and can choose the wrong order."], "structure": {"cell": {"a": 3.242, "c": 6.521}, "sites": [["Zr", "2g", 0, 0, 0.2413], ["Fe", "1c", 0.5, 0.5, 0], ["Ir", "1d", 0.5, 0.5, 0.5]], "relaxed_in": "r²SCAN", "starting_structure": "a calculated one from the Alexandria database"}, "values": {"unscreened_plasma_energy_of_free_electrons_eV": 4.53, "least_unscreened_plasma_energy_over_polarisations_eV": 4.17, "polarisation_of_plasmon_and_onset": "across c", "lowest_plasmon_eV": 13.02, "interband_onset_eV": null, "reflectance_percent": {"450 nm": 48, "550 nm": 50, "633 nm": 51, "650 nm": 52}, "permittivity_at_633_nm": {"ε1": 1.7, "ε2": 18}, "interband_ε2": {"0.5 eV": 65, "0.75 eV": 45, "1 eV": 34, "1.25 eV": 27, "1.5 eV": 23, "2 eV": 18, "3 eV": 17, "5 eV": 15}, "colour_CIELAB": {"L*": 76, "a*": 0, "b*": 2, "C*": 2}, "sunlight_absorbed_by_an_opaque_piece_percent": 42, "daylight_through_a_10_nm_film_percent": 24, "width_of_hyperbolic_range_eV": 0.0, "absorption_of_a_small_sphere_in_water_um2_per_um3": {"400 to 700 nm": 13, "700 to 1350 nm": 5.4}, "mean_interband_ε2_from_800_to_2500_nm": 36}, "ground_state": {"method": "r²SCAN", "program": "dft", "energy_above_hull_meV_per_atom": 95, "magnetic_order": "ferromagnetic"}, "notes_on_the_results": {"notes": ["The free electrons' plasma energy is 4.53 eV (4.7 across c and 4.2 along c). The plasmon is given for light polarised across c, where the crystal conducts best. That polarisation's ε₁ first rises through zero at 1.96 eV, but with an ε₂ of 18 that is too damped to count as a plasmon. The lowest zero that is sharp, or has little loss, is the plasmon at 13.02 eV.", "For light polarised across c, the ε₂ of the transitions between bands is already over 1 at 0.3 eV, the lowest energy that is looked at, so no onset is given. A clear window, in which it stays under 1 just above the plasmon, is looked for only where the plasmon lies under 5 eV.", "At 633 nm, depending on the polarisation, it reflects 52% across c and 50% along c, a contrast of 2 points.", "The absorption of a small sphere of it in water has no strong, clear peak between 0.5 and 5 eV, but rises to 36 μm² per μm³ by 5 eV. The sphere's plasmon needs ε₁ near −3.5 and a small ε₂.", "From 1.23 eV to 1.95 eV, ε₁ is negative for one polarisation and positive for another, and that is the widest of several such stretches. But to count as hyperbolic it has to be larger in size than ε₂ in both, and no such range is 0.05 eV wide. Within that stretch it comes nearest at 1.48 eV, where ε is −5.0 + 23i across c and 4.6 + 25i along c.", "The remaining notes are on the crystal's structure and ground state.", "Another structure of this formula, one built by analogy with a form of Hf₂FeIr, in space group Fm-3m, lies 36 meV per atom below the crystal."]}, "run_times": {"this_property": ["r²SCAN single point with independent-particle optics (4 atoms, 3,200 k-points, 800-point k-mesh for the optics, 73 bands, k·p interpolation between the k-points, spin-polarised): 92 s on 4 vCPUs (Intel Xeon)."]}}